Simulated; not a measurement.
{"formula": "MgZnMo2N4", "space_group": "P-3m1", "property": "band gap under pressure", "method": {"name": "r²SCAN, from cells of slightly less and more volume with the shape and atoms relaxed, at 0 K", "program": "dft", "known_error": "In our tests of r²SCAN on nine mostly stiff crystals without moments, the gap's dE/d ln V was on average 1.0 eV from the measured one and its dE/dP 7 meV per GPa, though a soft crystal's error per GPa can be many times that."}, "structure": {"cell": {"a": 2.899, "c": 10.825}, "sites": [["Mg", "1a", 0, 0, 0], ["Zn", "1b", 0, 0, 0.5], ["Mo", "2c", 0, 0, 0.2503], ["N", "2d", "1/3", "2/3", 0.1295], ["N", "2d", "1/3", "2/3", 0.3697]], "relaxed_in": "r²SCAN", "starting_structure": "a calculated one from the Open Quantum Materials Database"}, "values": {"gap_slope_with_pressure_meV_per_GPa": 10.1, "gap_slope_with_log_volume_eV": -2.67, "least_direct_gap_slope_with_log_volume_eV": -2.96, "hydrostatic_bulk_modulus_GPa": 264}, "ground_state": {"method": "r²SCAN", "program": "dft", "energy_above_hull_meV_per_atom": 60, "band_gap_eV": 0.9, "magnetic_order": "none"}, "notes_on_the_results": {"notes": ["With 2% less and more volume (steps of 0.02 in ln V), and the shape and atoms relaxed, the pressure changes by +5.51 and −5.05 GPa, which is a bulk modulus of 264 GPa. Each 1% of volume changes a by 0.33% and c by 0.33%.", "The r²SCAN gap changes by +52 meV when squeezed and by −55 meV when stretched, so dE/d ln V is −2.67 eV and dE/dP is 10.1 meV per GPa.", "The least direct gap changes by +58 meV when squeezed and by −60 meV when stretched, so its dE/d ln V is −2.96 eV and its dE/dP is 11.2 meV per GPa.", "The remaining notes are on the crystal's structure and ground state.", "At its size, the gap in r²SCAN is typically 20 to 40% too narrow, by our tests, and can be under half the real one."]}, "run_times": {"this_property": ["r²SCAN relaxation in a fixed cell, 5 runs (8 atoms, 676 k-points): from 4 s (3 steps) to 9 s (4 steps) on 16 vCPUs, summing to 33 s.", "r²SCAN single point with band energies, 3 runs (8 atoms, bands at 62 k-points): from 5 s (363 k-points) to 5 s (324 k-points) on 4 vCPUs (AMD EPYC), summing to 15 s.", "Together these used 9.8 vCPU-minutes."]}}